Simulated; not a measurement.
{"formula": "MgZr2Pd3", "space_group": "P-3m1", "property": "relaxed structure and formation energy", "method": {"name": "r²SCAN", "program": "dft", "known_error": "On alloys and other crystals with few anions or none in our tests, it missed measured formation enthalpies by 0.05 eV per atom and volumes by 1.5% on average. Its competing phases and elements may have used any of our builds. Put on one zero, their energies agreed within 0.13 meV per atom in nine of ten, but about one magnetic run in fifty ended in another state."}, "notes": ["DFT took every step of the relaxation. No distortion of lower symmetry was looked for, except any that an order of spins or orbitals brings, so the crystal may be unstable against one.", "The hull is built from a list of measured and predicted phases of these elements, in the same method. Most of those were relaxed by a learned potential and then loosely by DFT, which in a few left the potential's cell as it was.", "In our tests the cohesive energies of 22 transition metals missed by 0.4 eV per atom on average, and a compound carries its elements' errors in proportion.", "The states at the Fermi level are averaged over about 0.1 eV.", "A label such as Zr1 counts that element's sites, in the structure's order.", "The formation energy is relative to hcp Mg, ω-Zr (lower in r²SCAN than its usual form) and fcc Pd (ferromagnetic in r²SCAN, unlike the real metal; the moments lower that metal by about 10 meV per Pd atom).", "Our list of phases has no other structure of this formula, so none was compared."], "caution": "Some of these results are doubtful; see the notes after them.", "structure": {"cell": {"a": 4.628, "c": 11.505}, "sites": [["Mg", "2d", "1/3", "2/3", 0.162], ["Zr", "1a", 0, 0, 0], ["Zr", "1b", 0, 0, 0.5], ["Zr", "2d", "1/3", "2/3", 0.6751], ["Pd", "2c", 0, 0, 0.2488], ["Pd", "2d", "1/3", "2/3", 0.4059], ["Pd", "2d", "1/3", "2/3", 0.9203]], "relaxed_in": "r²SCAN", "before_relaxation": {"source": "a calculated one from the Alexandria database", "space_group": "P-3m1", "cell": {"a": 4.661, "c": 11.541}, "sites": [["Mg", "2d", "1/3", "2/3", 0.1626], ["Zr", "1a", 0, 0, 0], ["Zr", "1b", 0, 0, 0.5], ["Zr", "2d", "1/3", "2/3", 0.6722], ["Pd", "2c", 0, 0, 0.2466], ["Pd", "2d", "1/3", "2/3", 0.4071], ["Pd", "2d", "1/3", "2/3", 0.9191]]}}, "values": {"formation_energy_eV_per_atom": -0.652, "energy_above_hull_meV_per_atom": 42, "cohesive_energy_eV_per_atom": 4.88, "band_gap_eV": 0.0, "states_at_fermi_level_per_eV_per_atom": 0.74, "unenhanced_sommerfeld_coefficient_mJ_per_K2_per_mol_of_atoms": 1.75, "density_g_per_cm3": 8.19, "volume_Å3_per_atom": 17.78, "magnetic_order": "none", "dimensions_of_bonding": 3, "is_polar": false, "nearest_neighbours_Å": {"Mg–Pd": 2.78, "Zr–Pd": 2.81}, "neighbours": {"Mg": "8 Pd at 2.78 to 2.85 Å and 6 Zr at 3.26 Å", "Zr1": "8 Pd (6 at 2.83 and 2 at 2.86 Å) and 6 Mg at 3.26 Å", "Zr2": "8 Pd (6 at 2.88 and 2 at 2.89 Å) and 6 Zr at 3.35 Å", "Zr3": "8 Pd at 2.81 to 3.10 Å, 3 Mg at 3.26 Å and 3 Zr at 3.35 Å", "Pd1": "5 Zr (3 at 2.81, 1 at 2.86 and 1 at 2.89 Å), 3 Mg at 2.85 Å and 6 Pd (3 at 3.23 and 3 at 3.30 Å)", "Pd2": "1 Mg at 2.81 Å, 7 Zr (3 at 2.83, 3 at 2.88 and 1 at 3.10 Å) and 3 Pd at 3.23 Å", "Pd3": "4 Mg (1 at 2.78 and 3 at 2.83 Å), 4 Zr (1 at 2.82 and 3 at 2.83 Å) and 6 Pd (3 at 3.24 and 3 at 3.30 Å)"}, "lowest_mixture_of_other_formulas": [{"formula": "MgZrPd2", "space_group": "Fm-3m", "share_of_atoms": 0.667, "formation_energy_eV_per_atom": -0.7, "structure_is_from": "the Materials Project"}, {"formula": "ZrPd", "space_group": "Cmcm", "share_of_atoms": 0.333, "formation_energy_eV_per_atom": -0.68, "structure_is_from": "the Materials Project"}], "energy_above_that_mixture_meV_per_atom": 42, "lower_form_from_a_second_start": {"space_group": "P-3m1", "cell": {"a": 4.667, "c": 11.427}, "sites": [["Mg", "2d", "1/3", "2/3", 0.1654], ["Zr", "1a", 0, 0, 0], ["Zr", "1b", 0, 0, 0.5], ["Zr", "2d", "1/3", "2/3", 0.6807], ["Pd", "2c", 0, 0, 0.2514], ["Pd", "2d", "1/3", "2/3", 0.4349], ["Pd", "2d", "1/3", "2/3", 0.9233]]}}, "notes_on_the_results": {"notes": ["Started from a learned potential's guess instead, DFT relaxes the crystal into another form, with space group P-3m1 and 17.96 Å³ per atom, which is 5 meV per atom lower.", "Neighbours in that form: Mg has 8 Pd at 2.77 to 3.08 Å and 6 Zr (3 at 3.22 and 3 at 3.29 Å). Zr1 has 8 Pd (6 at 2.83 and 2 at 2.87 Å) and 6 Mg at 3.29 Å. Zr2 has 8 Pd (6 at 2.80 and 2 at 2.84 Å) and 6 Zr at 3.39 Å. Zr3 has 8 Pd at 2.77 to 3.00 Å, 3 Mg at 3.22 Å and 3 Zr at 3.39 Å. Pd1 has 5 Zr (3 at 2.80, 1 at 2.84 and 1 at 2.87 Å) and 3 Mg at 2.87 Å. Pd2 has 7 Zr (3 at 2.80, 1 at 2.81 and 3 at 3.00 Å), 3 Pd at 3.08 Å and 1 Mg at 3.08 Å. Pd3 has 4 Mg (1 at 2.77 and 3 at 2.88 Å), 4 Zr (1 at 2.77 and 3 at 2.83 Å) and 3 Pd at 3.21 Å.", "The other values and the later notes are of the crystal, and not of that form.", "No lower state came from starting with parallel or opposed spins."]}, "run_times": {"relaxation_and_ground_state": ["The learned potential PET-MAD, first guess at the structure, which DFT may not use (12 atoms): 15 s on 4 vCPUs (AMD EPYC).", "r²SCAN single point, 16 runs (12 atoms): from 9 s (144 k-points, spin-polarised, light settings) to 27 s (540 k-points) on 4 vCPUs (AMD EPYC), summing to 4.6 min.", "r²SCAN single point, 5 runs (24 atoms, spin-polarised, light settings): from 14 s to 31 s (both of those: 128 k-points) on 16 vCPUs (AMD EPYC), summing to 1.7 min.", "r²SCAN relaxation, 2 runs (12 atoms, 243 k-points): 10 s (4 steps) and 12 s (6 steps) on 16 vCPUs (AMD EPYC).", "r²SCAN relaxation (12 atoms, 72 k-points, 4 steps): 16 s on 4 vCPUs (AMD EPYC).", "r²SCAN single point with band energies (12 atoms, 243 k-points, bands at 139 k-points): 14 s on 16 vCPUs (AMD EPYC).", "Together these used 57 vCPU-minutes."]}}